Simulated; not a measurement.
{"formula": "VNi6Ga", "space_group": "P4/mmm", "property": "Bader charges", "method": {"name": "r²SCAN, with Bader's analysis of the density", "program": "our DFT code", "known_error": "In our tests on over 100 crystals, our DFT code's and VASP's mean charges of an element differed by 0.01 e in the median, and by about 0.3 e at most, in perchlorates, where our DFT code's match a calculation with all the electrons."}, "notes": ["Sites are numbered by element in the order of the structure's list, and are given only where an element's atoms differ by 0.05 e or more.", "A Bader charge is not an oxidation state: in a salt it's usually smaller, and in an alloy it also counts how the atoms share the space.", "Our own script averages the atoms' charges, and gives any maximum of the density on a bond between two like atoms of a non-metal or metalloid to those atoms.", "Electrons between the atoms, as in an electride, count as an atom's unless the density has a maximum there."], "structure": {"cell": {"a": 3.525, "c": 7.034}, "sites": [["V", "1a", 0, 0, 0], ["Ni", "1c", 0.5, 0.5, 0], ["Ni", "1d", 0.5, 0.5, 0.5], ["Ni", "4i", 0, 0.5, 0.2436], ["Ga", "1b", 0, 0, 0.5]], "relaxed_in": "r²SCAN", "starting_structure": "a calculated one from the Materials Project"}, "values": {"mean_charges_e": {"V": 1.17, "Ni": -0.27, "Ga": 0.43}, "charges_of_unlike_sites_e": {"Ni1": -0.35, "Ni2": -0.18, "Ni3": -0.27}, "mean_basin_volumes_Å3": {"V": 8.9, "Ni": 11.2, "Ga": 11.1}}, "ground_state": {"method": "r²SCAN", "program": "our DFT code", "energy_above_hull_meV_per_atom": 0, "magnetic_order": "none"}, "run_times": {"this_property": ["Our DFT code, r²SCAN single point with Bader charges (8 atoms, 980 k-points): 26 s on 4 vCPUs (AMD EPYC)."]}}